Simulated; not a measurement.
{"material": "HfS₃ on BiITe", "family": "stacked monolayers of unlike semiconductors", "design": {"first": "BiITe", "second": "HfS3"}, "what": "The band offsets of one monolayer on another. The barrier for an electron is the second sheet's conduction edge less the first's, and for a hole the first's valence edge less the second's. Where a sheet's two faces are of different elements, the one named last faces the other sheet. A polar sheet's free structure may be given either way up. No sheet's stability was tested. Structures are Cartesian, in Å.", "method": "The programs are VASP 6.6.1 (our patched build r9) and our DFT code, both without spin polarisation. Each free sheet is relaxed in r²SCAN+rVV10 in VASP, within its structure type, after a rough relaxation in PBEsol. Its band edges against the vacuum are from HSE06 in VASP, plus a shift by spin–orbit coupling. Its r²SCAN edges, which are given for comparison, are also VASP's, without the coupling. For BiITe, the spin–orbit shift is the difference between HSE06's bands with and without the coupling, in our DFT code. That sheet's bands are then interpolated onto a finer k-mesh, with the help of r²SCAN's bands with the coupling, also from our DFT code. The rise in the vacuum level across BiITe is from HSE06 in VASP, plus what the coupling adds to it in our DFT code's HSE06. For HfS₃, the spin–orbit shift is from r²SCAN in VASP. A slightly strained common cell gives the spacing, the binding and the dipole that joining makes, which is added to the offsets. The stack is relaxed in r²SCAN+rVV10 in VASP, with no dipole correction, and then in our DFT code, with a dipole correction, to forces of 0.03 eV/Å. Its binding and dipole are from single points in r²SCAN+rVV10 in our DFT code, with a dipole correction and without spin–orbit coupling. The common cell stands for a twisted or incommensurate stack, on which the spacing and binding depend. The sheets' mixing of states and screening of each other are left out, as are excitons, and an alloy is one ordered cell. The check against measurements used only VASP, with spin–orbit shifts from r²SCAN, so the steps in our DFT code are untested against measurement.", "check_against_measurements": {"summary": "No barrier for electrons was scored against a measurement in this family. Five between dichalcogenides of Mo, W or Pt were missed by 0.07 eV on average (Baranowski 2017, Li 2021, Catanzaro 2023, Zhao 2024, Zhang 2025). The one that was found for another sheet, from MoS₂ into BN, is converted from two measurements for holes that disagree (Xing 2020, Huberich 2026), and the calculation is 1.3 eV under their mean. The barrier for holes failed its check, mostly through doubtful measurements that it missed by up to 2.8 eV, as from WSe₂ into SnS₂ (Zribi 2019). It was 0.4 to 0.5 eV too small into BN from three dichalcogenides (Ulstrup 2019, Sushko 2020, Magorrian 2022), and 0.4 too large from MoSe₂ into PbI₂ (Xiao 2020). From WS₂ into GaS it is 0.97 eV, against 0.58 for stoichiometric GaS and 0.92 for a sulphur-poor film (Lu 2021). The least change below is a guess from those misses. No binding energy was checked.", "properties": {"barrier for electrons": {"bar": "unchecked", "least_change_taken_as_resolved": "0.6 eV"}}, "failed": {"barrier for holes": "an error in a change of 1.12 eV, against a bar of 0.35 and 1.07 for predicting no change, mostly through three doubtful measurements among nine"}}, "caution": "Some of these results are doubtful; see the notes after them.", "first": {"name": "BiITe", "formula": "BiTeI", "structure_type": "octahedra, like CdI₂", "edges_against_the_facing_vacuum_eV": {"r2SCAN": {"valence": -5.803, "conduction": -3.918}, "HSE06": {"valence": -5.993, "conduction": -3.869}, "HSE06_with_spin_orbit_shift": {"valence": -5.725, "conduction": -4.751}}, "edges_in_this_cell's_zone": ["0.24 Å⁻¹ from Γ", "0.07 Å⁻¹ from Γ"], "gap_eV": 0.974, "least_direct_gap_eV": 1.144, "vacuum_rise_from_far_to_facing_side_eV": -0.572, "before_relaxing": {"symbols": ["I", "Bi", "Te"], "cell": [[4.3043, 0.0, 0.0], [-2.15215, 3.727633, 0.0], [0.0, 0.0, 17.378938]], "positions": [[0.0, 2.485089, 7.0], [0.0, 0.0, 8.698362], [2.15215, 1.242544, 10.378938]]}, "relaxed": {"symbols": ["I", "Bi", "Te"], "cell": [[4.355657, 0.0, 0.0], [-2.177829, 3.77211, 0.0], [0.0, 0.0, 17.788384]], "positions": [[-0.0, 2.51474, 7.0], [-0.0, 0.0, 9.077752], [2.177829, 1.25737, 10.788384]]}}, "second": {"name": "HfS3", "formula": "HfS3", "structure_type": "chains of trigonal prisms, like ZrSe₃", "edges_against_the_facing_vacuum_eV": {"r2SCAN": {"valence": -6.212, "conduction": -4.74}, "HSE06": {"valence": -6.55, "conduction": -4.603}, "HSE06_with_spin_orbit_shift": {"valence": -6.542, "conduction": -4.604}}, "edges_in_this_cell's_zone": ["0.25 Å⁻¹ from Γ", "Γ"], "gap_eV": 1.937, "least_direct_gap_eV": 1.941, "vacuum_rise_from_far_to_facing_side_eV": 0.0, "before_relaxing": {"symbols": ["Hf", "Hf", "S", "S", "S", "S", "S", "S"], "cell": [[3.627681, 0.0, 0.0], [0.0, 5.182528, 0.0], [0.0, 0.0, 19.890601]], "positions": [[2.720761, 0.718521, 11.319666], [0.90692, 3.279243, 8.570935], [0.90692, 4.841576, 12.849191], [0.90692, 0.702165, 9.474437], [2.720761, 3.295599, 10.416165], [0.90692, 1.742153, 12.890601], [2.720761, 2.255611, 7.0], [2.720761, 4.338716, 7.041411]]}, "relaxed": {"symbols": ["Hf", "Hf", "S", "S", "S", "S", "S", "S"], "cell": [[3.589597, 0.0, 0.0], [0.0, 5.108571, 0.0], [0.0, 0.0, 19.871308]], "positions": [[2.692198, 0.693097, 11.312253], [0.897399, 3.247617, 8.559054], [0.897399, 4.76112, 12.862485], [0.897399, 0.693672, 9.459936], [2.692198, 3.247043, 10.411372], [0.897399, 1.72512, 12.871308], [2.692198, 2.215595, 7.0], [2.692198, 4.288166, 7.008822]]}}, "alignment": "type I, with both carriers lowest in BiITe", "barriers_from_first_into_second_eV": {"electron": 0.129, "hole": 0.835}, "stack": {"principal_strains": [[0.0179, -0.0148], [0.0155, -0.017]], "spacing_A": 3.496, "rigid_binding_meV_per_A2": 13.78, "rise_of_second_sheet_by_the_dipole_eV": -0.018, "before_relaxing": {"symbols": ["I", "Bi", "Te", "I", "Bi", "Te", "I", "Bi", "Te", "I", "Bi", "Te", "I", "Bi", "Te", "I", "Bi", "Te", "I", "Bi", "Te", "I", "Bi", "Te", "I", "Bi", "Te", "I", "Bi", "Te", "Hf", "Hf", "S", "S", "S", "S", "S", "S", "Hf", "Hf", "S", "S", "S", "S", "S", "S", "Hf", "Hf", "S", "S", "S", "S", "S", "S", "Hf", "Hf", "S", "S", "S", "S", "S", "S", "Hf", "Hf", "S", "S", "S", "S", "S", "S", "Hf", "Hf", "S", "S", "S", "S", "S", "S", "Hf", "Hf", "S", "S", "S", "S", "S", "S", "Hf", "Hf", "S", "S", "S", "S", "S", "S", "Hf", "Hf", "S", "S", "S", "S", "S", "S"], "cell": [[11.723195, 0.0, 0.0], [-5.147364, 14.053952, 0.0], [0.0, 0.0, 27.151692]], "positions": [[6.690759, 0.93693, 7.0], [8.349083, 2.81079, 9.077752], [5.832865, 3.279256, 10.788384], [4.117077, 7.963907, 7.0], [5.775401, 9.837767, 9.077752], [3.259183, 10.306232, 10.788384], [3.316647, 3.747721, 7.0], [4.974971, 5.621581, 9.077752], [2.458753, 6.090046, 10.788384], [-2.631146, 13.585488, 7.0], [4.174542, 1.405395, 9.077752], [1.658323, 1.873861, 10.788384], [0.742965, 10.774697, 7.0], [2.40129, 12.648557, 9.077752], [-0.114929, 13.117023, 10.788384], [-0.057464, 6.558511, 7.0], [1.60086, 8.432371, 9.077752], [-0.915359, 8.900837, 10.788384], [-0.857894, 2.342326, 7.0], [0.80043, 4.216186, 9.077752], [-1.715788, 4.684651, 10.788384], [4.917507, 12.180092, 7.0], [0.0, 0.0, 9.077752], [9.206976, 0.468466, 10.788384], [-3.431576, 9.369302, 7.0], [-1.773252, 11.243162, 9.077752], [-4.28947, 11.711627, 10.788384], [7.491189, 5.153116, 7.0], [-2.573682, 7.026976, 9.077752], [6.633295, 7.495442, 10.788384], [1.019921, 12.126822, 15.839439], [5.674815, 1.196185, 18.592638], [6.324217, 2.584094, 14.289207], [-0.568374, 12.908124, 17.691756], [7.263111, 0.414883, 16.74032], [-0.125809, 13.853981, 14.280384], [1.673182, 13.52298, 20.151692], [7.709828, 1.369612, 20.14287], [2.005061, 5.880621, 15.839439], [1.512592, 9.003936, 18.592638], [2.161993, 10.391846, 14.289207], [0.416766, 6.661923, 17.691756], [3.100888, 8.222635, 16.74032], [0.859331, 7.607779, 14.280384], [2.658322, 7.276778, 20.151692], [3.547604, 9.177363, 20.14287], [4.197005, 10.565271, 15.839439], [3.704535, 13.688587, 18.592638], [9.5013, 1.022544, 14.289207], [2.608709, 11.346574, 17.691756], [5.292831, 12.907285, 16.74032], [3.051275, 12.29243, 14.280384], [4.850266, 11.961429, 20.151692], [5.739548, 13.862014, 20.14287], [-2.157162, 13.688372, 15.839439], [2.497732, 2.757735, 18.592638], [3.147133, 4.145645, 14.289207], [1.401906, 0.415722, 17.691756], [4.086028, 1.976434, 16.74032], [1.844471, 1.361578, 14.280384], [3.643462, 1.030577, 20.151692], [4.532744, 2.931162, 20.14287], [5.182145, 4.31907, 15.839439], [4.689675, 7.442386, 18.592638], [5.339077, 8.830295, 14.289207], [3.593849, 5.100373, 17.691756], [6.277971, 6.661084, 16.74032], [4.036415, 6.046229, 14.280384], [5.835406, 5.715228, 20.151692], [6.724688, 7.615813, 20.14287], [7.374089, 9.003721, 15.839439], [6.881619, 12.127037, 18.592638], [-4.192174, 13.514946, 14.289207], [5.785793, 9.785024, 17.691756], [-3.25328, 11.345735, 16.74032], [6.228358, 10.73088, 14.280384], [8.02735, 10.399879, 20.151692], [-2.806563, 12.300464, 20.14287], [8.359229, 2.75752, 15.839439], [7.866759, 5.880836, 18.592638], [8.51616, 7.268745, 14.289207], [6.770933, 3.538823, 17.691756], [9.455055, 5.099534, 16.74032], [7.213498, 4.484679, 14.280384], [9.01249, 4.153678, 20.151692], [-1.821423, 6.054263, 20.14287], [-1.172022, 7.442171, 15.839439], [-1.664492, 10.565487, 18.592638], [-1.015091, 11.953396, 14.289207], [8.962877, 8.223474, 17.691756], [-0.076196, 9.784185, 16.74032], [-2.317753, 9.16933, 14.280384], [-0.518761, 8.838329, 20.151692], [0.37052, 10.738913, 20.14287], [11.536312, 1.19597, 15.839439], [-0.679352, 4.319286, 18.592638], [-0.029951, 5.707195, 14.289207], [9.948017, 1.977272, 17.691756], [0.908944, 3.537984, 16.74032], [10.390582, 2.923129, 14.280384], [0.466379, 2.592128, 20.151692], [1.35566, 4.492712, 20.14287]]}, "relaxed": {"symbols": ["I", "Bi", "Te", "I", "Bi", "Te", "I", "Bi", "Te", "I", "Bi", "Te", "I", "Bi", "Te", "I", "Bi", "Te", "I", "Bi", "Te", "I", "Bi", "Te", "I", "Bi", "Te", "I", "Bi", "Te", "Hf", "Hf", "S", "S", "S", "S", "S", "S", "Hf", "Hf", "S", "S", "S", "S", "S", "S", "Hf", "Hf", "S", "S", "S", "S", "S", "S", "Hf", "Hf", "S", "S", "S", "S", "S", "S", "Hf", "Hf", "S", "S", "S", "S", "S", "S", "Hf", "Hf", "S", "S", "S", "S", "S", "S", "Hf", "Hf", "S", "S", "S", "S", "S", "S", "Hf", "Hf", "S", "S", "S", "S", "S", "S", "Hf", "Hf", "S", "S", "S", "S", "S", "S"], "cell": [[11.723195, 0.0, 0.0], [-5.147364, 14.053952, 0.0], [0.0, 0.0, 27.208287]], "positions": [[6.647281, 0.952172, 7.027963], [8.341123, 2.805355, 9.121524], [5.824309, 3.258294, 10.806709], [4.073544, 7.970204, 7.04704], [5.796523, 9.818351, 9.111695], [3.305016, 10.298006, 10.803995], [3.24384, 3.771383, 7.059447], [4.956237, 5.622826, 9.130671], [2.456867, 6.075131, 10.843023], [-2.665632, 13.571589, 7.016363], [4.167646, 1.393458, 9.085297], [1.672442, 1.843478, 10.80111], [0.717109, 10.752072, 7.01625], [2.423702, 12.625343, 9.062884], [-0.069666, 13.089628, 10.763761], [-0.114667, 6.562205, 7.069241], [1.602106, 8.420029, 9.125559], [-0.879016, 8.893771, 10.837436], [-0.919184, 2.351909, 7.049194], [0.77229, 4.212178, 9.139374], [-1.722685, 4.663652, 10.858971], [4.899941, 12.160194, 7.009796], [0.008867, -0.021454, 9.086953], [9.23302, 0.429937, 10.786996], [-3.463607, 9.340917, 7.034939], [-1.760818, 11.216701, 9.087881], [-4.23778, 11.692678, 10.804035], [7.430412, 5.17051, 7.070174], [-2.582675, 7.01632, 9.154579], [6.642295, 7.479677, 10.85304], [1.017418, 12.137167, 15.886838], [5.679311, 1.202387, 18.636763], [6.328852, 2.583119, 14.347416], [-0.565854, 12.908852, 17.758924], [7.267863, 0.420121, 16.776221], [-0.113883, 13.862645, 14.344996], [1.659729, 13.541031, 20.206442], [7.728657, 1.35508, 20.203893], [2.014478, 5.883331, 15.860541], [1.514765, 9.006409, 18.613705], [2.125385, 10.404932, 14.34137], [0.423131, 6.668375, 17.724443], [3.102833, 8.227033, 16.74768], [0.876713, 7.588925, 14.274817], [2.643887, 7.290105, 20.179462], [3.564051, 9.158046, 20.181121], [4.190713, 10.574479, 15.876259], [3.708093, 13.691867, 18.636237], [9.47867, 1.017497, 14.383338], [2.610836, 11.353501, 17.746227], [5.295048, 12.910522, 16.769594], [3.051292, 12.268836, 14.277476], [4.834477, 11.971804, 20.20131], [5.756933, 13.839333, 20.203906], [-2.158641, 13.686188, 15.89951], [2.502456, 2.766532, 18.630018], [3.157426, 4.178744, 14.271017], [1.404796, 0.413952, 17.76607], [4.092763, 1.981706, 16.773736], [1.889888, 1.381603, 14.390223], [3.628651, 1.053285, 20.202257], [4.549888, 2.921341, 20.201531], [5.192431, 4.319449, 15.873896], [4.692207, 7.445636, 18.61069], [5.319562, 8.8771, 14.283847], [3.596775, 5.103531, 17.731144], [6.283717, 6.664124, 16.746565], [4.074896, 6.047825, 14.312606], [5.820496, 5.733752, 20.180198], [6.739991, 7.602084, 20.181305], [7.367667, 9.005491, 15.868703], [6.882232, 12.125459, 18.631746], [-4.195217, 13.579717, 14.286085], [5.784464, 9.785909, 17.735503], [-3.256405, 11.349146, 16.761516], [6.243781, 10.742943, 14.322625], [-3.711697, 10.404966, 20.192105], [-2.790764, 12.273051, 20.198804], [8.373873, 2.767842, 15.894227], [7.871677, 5.888902, 18.615153], [8.516727, 7.29714, 14.285986], [6.775272, 3.548102, 17.748026], [9.463459, 5.107107, 16.751239], [7.232854, 4.457687, 14.286622], [9.000058, 4.18149, 20.189869], [-1.803037, 6.04978, 20.183906], [-1.16651, 7.449781, 15.861823], [-1.664037, 10.565021, 18.622395], [-1.024282, 11.990777, 14.305963], [-2.758154, 8.225851, 17.727771], [-0.077685, 9.790268, 16.754388], [-2.312277, 9.178033, 14.312313], [-0.532359, 8.847776, 20.185219], [0.387454, 10.716077, 20.187083], [-0.179392, 1.199335, 15.904812], [-0.672948, 4.331324, 18.622722], [-0.037366, 5.717804, 14.300888], [9.954224, 1.987981, 17.762274], [0.915433, 3.546269, 16.762074], [10.415655, 2.874304, 14.288342], [0.453026, 2.620339, 20.19685], [1.374724, 4.488004, 20.192487]]}}, "notes_on_the_results": {"warnings": ["One barrier is too near zero for this method to settle the type of alignment."]}, "run_times": ["HSE06 bands of a free sheet in our DFT code, on 12×12 k-points (3 atoms): 35 s on 16 vCPUs (Intel Xeon).", "HSE06 bands of a free sheet with spin–orbit coupling in our DFT code, on 12×12 k-points (3 atoms): 598 s on 16 vCPUs (Intel Xeon).", "r²SCAN bands of a free sheet with spin–orbit coupling in our DFT code, on 24×24 k-points (3 atoms): 79 s on 16 vCPUs (Intel Xeon).", "relaxation in r²SCAN+rVV10, in our DFT code (102 atoms): 112 s on 16 vCPUs (AMD EPYC).", "single point in r²SCAN+rVV10, in our DFT code, 3 runs (30 to 102 atoms): 29 to 46 s each on 16 vCPUs (AMD EPYC, Intel Xeon)."]}